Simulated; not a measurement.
{"series": "Core levels after adsorption of HNMe2 on bare oxides", "what_changes": "the oxide", "about": "These values are gathered from the members' own records, and the series may have further members that aren't given here. A pair of members is compared in the methods that have both. The methods disagree on it if two put it in opposite orders, each by more than any stated margin, and it's otherwise too close to tell if one is within that margin. Signs are counted likewise. A percentage is null where the mean size is within the margin. Agreement between methods doesn't show that they're right.", "quantities": [{"quantity": "N 1s binding energy from the clean face's vacuum level, in eV", "methods_and_checks": ["Plane-wave PAW DFT in VASP 6.6.1, as the difference of total energies with and without a core hole, corrected on a surface for the hole's periodic images. Each functional takes the same structure, which r²SCAN+rVV10 in our DFT code relaxed, mostly from a learned potential's proposal. Each element's binding energies are tied to one measured line, so the functionals' agreement on their size shows little, and it's their changes between members that test them. The runs have a frozen core, and on our test molecules r²SCAN's 2p shifts of Al, Si, P and S were on average 6 to 7% larger than all-electron PySCF's, by up to 0.6 eV, and some metals' were off by as large a share or more. A small shift whose initial- and final-state parts nearly cancel can be off by a larger one. A member with unlike atoms of an element gives the sort that its note names. Unless the quantity names an element, that atom can be of another element from one member to the next, as the one that binds comes first. Outside metals each face has its own zero, its vacuum level, so a change of binding energy between faces includes that of their potentials, and spectra wouldn't show it as it stands. Members can differ in their site and coverage, and their own records have the known errors."], "members": [{"member": "bare MgO(100)", "note": "1s of N in HNMe2, bonded to H and 2 C, and to Mg of the surface", "r²SCAN": 404.74, "HSE06": 404.76, "PBEsol": 404.79}, {"member": "bare α-Al₂O₃(0001)", "note": "1s of N in HNMe2, bonded to H and 2 C, and to Al of the surface", "r²SCAN": 406.33, "HSE06": 406.39, "PBEsol": 406.41}, {"member": "bare anatase TiO₂(101)", "note": "1s of N in HNMe2, bonded to H and 2 C, and to Ti of the surface", "r²SCAN": 405.41, "HSE06": 405.53, "PBEsol": 405.44}, {"member": "bare monoclinic ZrO₂(-111)", "note": "1s of N in HNMe2, bonded to H and 2 C, and to Zr of the surface; its sort is unchecked against measurements", "r²SCAN": 405.06, "HSE06": 405.13, "PBEsol": 405.12}, {"member": "bare monoclinic HfO₂(-111)", "note": "1s of N in HNMe2, bonded to H and 2 C, and to Hf of the surface; its sort is unchecked against measurements", "r²SCAN": 405.26, "HSE06": 405.33, "PBEsol": 405.32}], "agreement": {"margin": 0.1, "all methods": {"on_each_member's_sign": {"agree": 5, "disagree": 0}, "on_each_pair's_order": {"agree": 10, "disagree": 0}}, "HSE06 against r²SCAN": {"on_each_member's_sign": {"agree": 5, "disagree": 0}, "on_each_pair's_order": {"agree": 10, "disagree": 0}, "mean_difference": 0.068, "mean_absolute_difference_as_percent_of_the_mean_size": 0.0, "mean_absolute_difference_in_changes_between_members_as_percent_of_their_mean_size": 5.9}, "PBEsol against r²SCAN": {"on_each_member's_sign": {"agree": 5, "disagree": 0}, "on_each_pair's_order": {"agree": 10, "disagree": 0}, "mean_difference": 0.056, "mean_absolute_difference_as_percent_of_the_mean_size": 0.0, "mean_absolute_difference_in_changes_between_members_as_percent_of_their_mean_size": 3.1}}}, {"quantity": "shift from free HNMe2's N bonded to H and 2 C, in eV", "methods_and_checks": ["Plane-wave PAW DFT in VASP 6.6.1, as the difference of total energies with and without a core hole, corrected on a surface for the hole's periodic images. Each functional takes the same structure, which r²SCAN+rVV10 in our DFT code relaxed, mostly from a learned potential's proposal. Each element's binding energies are tied to one measured line, so the functionals' agreement on their size shows little, and it's their changes between members that test them. The runs have a frozen core, and on our test molecules r²SCAN's 2p shifts of Al, Si, P and S were on average 6 to 7% larger than all-electron PySCF's, by up to 0.6 eV, and some metals' were off by as large a share or more. A small shift whose initial- and final-state parts nearly cancel can be off by a larger one. A member with unlike atoms of an element gives the sort that its note names. Unless the quantity names an element, that atom can be of another element from one member to the next, as the one that binds comes first. Outside metals each face has its own zero, its vacuum level, so a change of binding energy between faces includes that of their potentials, and spectra wouldn't show it as it stands. Members can differ in their site and coverage, and their own records have the known errors."], "members": [{"member": "bare MgO(100)", "note": "1s of N in HNMe2, bonded to H and 2 C, and to Mg of the surface; counted from free HNMe2's N bonded to H and 2 C", "r²SCAN": -0.12, "HSE06": -0.12, "PBEsol": -0.18}, {"member": "bare α-Al₂O₃(0001)", "note": "1s of N in HNMe2, bonded to H and 2 C, and to Al of the surface; counted from free HNMe2's N bonded to H and 2 C", "r²SCAN": 1.47, "HSE06": 1.51, "PBEsol": 1.44}, {"member": "bare anatase TiO₂(101)", "note": "1s of N in HNMe2, bonded to H and 2 C, and to Ti of the surface; counted from free HNMe2's N bonded to H and 2 C", "r²SCAN": 0.55, "HSE06": 0.65, "PBEsol": 0.48}, {"member": "bare monoclinic ZrO₂(-111)", "note": "1s of N in HNMe2, bonded to H and 2 C, and to Zr of the surface; counted from free HNMe2's N bonded to H and 2 C; its sort is unchecked against measurements", "r²SCAN": 0.2, "HSE06": 0.25, "PBEsol": 0.16}, {"member": "bare monoclinic HfO₂(-111)", "note": "1s of N in HNMe2, bonded to H and 2 C, and to Hf of the surface; counted from free HNMe2's N bonded to H and 2 C; its sort is unchecked against measurements", "r²SCAN": 0.4, "HSE06": 0.46, "PBEsol": 0.35}], "agreement": {"margin": 0.1, "all methods": {"on_each_member's_sign": {"agree": 5, "disagree": 0}, "on_each_pair's_order": {"agree": 10, "disagree": 0}}, "HSE06 against r²SCAN": {"on_each_member's_sign": {"agree": 5, "disagree": 0}, "on_each_pair's_order": {"agree": 10, "disagree": 0}, "mean_difference": 0.05, "mean_absolute_difference_as_percent_of_the_mean_size": 9.1, "mean_absolute_difference_in_changes_between_members_as_percent_of_their_mean_size": 6.2}, "PBEsol against r²SCAN": {"on_each_member's_sign": {"agree": 5, "disagree": 0}, "on_each_pair's_order": {"agree": 10, "disagree": 0}, "mean_difference": -0.05, "mean_absolute_difference_as_percent_of_the_mean_size": 9.1, "mean_absolute_difference_in_changes_between_members_as_percent_of_their_mean_size": 2.8}}}, {"quantity": "C 1s binding energy from the clean face's vacuum level, in eV", "methods_and_checks": ["Plane-wave PAW DFT in VASP 6.6.1, as the difference of total energies with and without a core hole, corrected on a surface for the hole's periodic images. Each functional takes the same structure, which r²SCAN+rVV10 in our DFT code relaxed, mostly from a learned potential's proposal. Each element's binding energies are tied to one measured line, so the functionals' agreement on their size shows little, and it's their changes between members that test them. The runs have a frozen core, and on our test molecules r²SCAN's 2p shifts of Al, Si, P and S were on average 6 to 7% larger than all-electron PySCF's, by up to 0.6 eV, and some metals' were off by as large a share or more. A small shift whose initial- and final-state parts nearly cancel can be off by a larger one. A member with unlike atoms of an element gives the sort that its note names. Unless the quantity names an element, that atom can be of another element from one member to the next, as the one that binds comes first. Outside metals each face has its own zero, its vacuum level, so a change of binding energy between faces includes that of their potentials, and spectra wouldn't show it as it stands. Members can differ in their site and coverage, and their own records have the known errors."], "members": [{"member": "bare MgO(100)", "note": "1s of C in HNMe2, bonded to 3 H and N", "r²SCAN": 290.91, "HSE06": 290.93, "PBEsol": 290.84}, {"member": "bare α-Al₂O₃(0001)", "note": "1s of C in HNMe2, bonded to 3 H and N", "r²SCAN": 291.72, "HSE06": 291.75, "PBEsol": 291.67}, {"member": "bare anatase TiO₂(101)", "note": "1s of C in HNMe2, bonded to 3 H and N", "r²SCAN": 291.37, "HSE06": 291.43, "PBEsol": 291.28}, {"member": "bare monoclinic ZrO₂(-111)", "note": "1s of C in HNMe2, bonded to 3 H and N; its sort is unchecked against measurements", "r²SCAN": 291.22, "HSE06": 291.26, "PBEsol": 291.17}, {"member": "bare monoclinic HfO₂(-111)", "note": "1s of C in HNMe2, bonded to 3 H and N; its sort is unchecked against measurements", "r²SCAN": 291.32, "HSE06": 291.36, "PBEsol": 291.26}], "agreement": {"margin": 0.1, "all methods": {"on_each_member's_sign": {"agree": 5, "disagree": 0}, "on_each_pair's_order": {"agree": 8, "disagree": 0, "too_close_to_tell": 2}}, "HSE06 against r²SCAN": {"on_each_member's_sign": {"agree": 5, "disagree": 0}, "on_each_pair's_order": {"agree": 8, "disagree": 0, "too_close_to_tell": 2}, "mean_difference": 0.038, "mean_absolute_difference_as_percent_of_the_mean_size": 0.0, "mean_absolute_difference_in_changes_between_members_as_percent_of_their_mean_size": 5.1}, "PBEsol against r²SCAN": {"on_each_member's_sign": {"agree": 5, "disagree": 0}, "on_each_pair's_order": {"agree": 8, "disagree": 0, "too_close_to_tell": 2}, "mean_difference": -0.064, "mean_absolute_difference_as_percent_of_the_mean_size": 0.0, "mean_absolute_difference_in_changes_between_members_as_percent_of_their_mean_size": 5.6}}}, {"quantity": "shift from free HNMe2's C bonded to 3 H and N, in eV", "methods_and_checks": ["Plane-wave PAW DFT in VASP 6.6.1, as the difference of total energies with and without a core hole, corrected on a surface for the hole's periodic images. Each functional takes the same structure, which r²SCAN+rVV10 in our DFT code relaxed, mostly from a learned potential's proposal. Each element's binding energies are tied to one measured line, so the functionals' agreement on their size shows little, and it's their changes between members that test them. The runs have a frozen core, and on our test molecules r²SCAN's 2p shifts of Al, Si, P and S were on average 6 to 7% larger than all-electron PySCF's, by up to 0.6 eV, and some metals' were off by as large a share or more. A small shift whose initial- and final-state parts nearly cancel can be off by a larger one. A member with unlike atoms of an element gives the sort that its note names. Unless the quantity names an element, that atom can be of another element from one member to the next, as the one that binds comes first. Outside metals each face has its own zero, its vacuum level, so a change of binding energy between faces includes that of their potentials, and spectra wouldn't show it as it stands. Members can differ in their site and coverage, and their own records have the known errors."], "members": [{"member": "bare MgO(100)", "note": "1s of C in HNMe2, bonded to 3 H and N; counted from free HNMe2's C bonded to 3 H and N", "r²SCAN": -0.5, "HSE06": -0.49, "PBEsol": -0.57}, {"member": "bare α-Al₂O₃(0001)", "note": "1s of C in HNMe2, bonded to 3 H and N; counted from free HNMe2's C bonded to 3 H and N", "r²SCAN": 0.32, "HSE06": 0.33, "PBEsol": 0.26}, {"member": "bare anatase TiO₂(101)", "note": "1s of C in HNMe2, bonded to 3 H and N; counted from free HNMe2's C bonded to 3 H and N", "r²SCAN": -0.03, "HSE06": 0.02, "PBEsol": -0.12}, {"member": "bare monoclinic ZrO₂(-111)", "note": "1s of C in HNMe2, bonded to 3 H and N; counted from free HNMe2's C bonded to 3 H and N; its sort is unchecked against measurements", "r²SCAN": -0.18, "HSE06": -0.16, "PBEsol": -0.24}, {"member": "bare monoclinic HfO₂(-111)", "note": "1s of C in HNMe2, bonded to 3 H and N; counted from free HNMe2's C bonded to 3 H and N; its sort is unchecked against measurements", "r²SCAN": -0.08, "HSE06": -0.06, "PBEsol": -0.15}], "agreement": {"margin": 0.1, "all methods": {"on_each_member's_sign": {"agree": 3, "disagree": 0, "too_close_to_tell": 2}, "on_each_pair's_order": {"agree": 8, "disagree": 0, "too_close_to_tell": 2}}, "HSE06 against r²SCAN": {"on_each_member's_sign": {"agree": 3, "disagree": 0, "too_close_to_tell": 2}, "on_each_pair's_order": {"agree": 8, "disagree": 0, "too_close_to_tell": 2}, "mean_difference": 0.022, "mean_absolute_difference_as_percent_of_the_mean_size": 9.9, "mean_absolute_difference_in_changes_between_members_as_percent_of_their_mean_size": 5.0}, "PBEsol against r²SCAN": {"on_each_member's_sign": {"agree": 3, "disagree": 0, "too_close_to_tell": 2}, "on_each_pair's_order": {"agree": 8, "disagree": 0, "too_close_to_tell": 2}, "mean_difference": -0.07, "mean_absolute_difference_as_percent_of_the_mean_size": 31.5, "mean_absolute_difference_in_changes_between_members_as_percent_of_their_mean_size": 3.9}}}, {"quantity": "shift from the substrate's own line, of a surface atom that the species has changed, in eV", "methods_and_checks": ["Plane-wave PAW DFT in VASP 6.6.1, as the difference of total energies with and without a core hole, corrected on a surface for the hole's periodic images. Each functional takes the same structure, which r²SCAN+rVV10 in our DFT code relaxed, mostly from a learned potential's proposal. Each element's binding energies are tied to one measured line, so the functionals' agreement on their size shows little, and it's their changes between members that test them. The runs have a frozen core, and on our test molecules r²SCAN's 2p shifts of Al, Si, P and S were on average 6 to 7% larger than all-electron PySCF's, by up to 0.6 eV, and some metals' were off by as large a share or more. A small shift whose initial- and final-state parts nearly cancel can be off by a larger one. A member with unlike atoms of an element gives the sort that its note names. Unless the quantity names an element, that atom can be of another element from one member to the next, as the one that binds comes first. Outside metals each face has its own zero, its vacuum level, so a change of binding energy between faces includes that of their potentials, and spectra wouldn't show it as it stands. Members can differ in their site and coverage, and their own records have the known errors."], "members": [{"member": "bare MgO(100)", "note": "2p3/2 of surface Mg bonded to 5 O, and to N of the species", "r²SCAN": 0.37, "HSE06": 0.42, "PBEsol": 0.37}, {"member": "bare α-Al₂O₃(0001)", "note": "2p3/2 of surface Al bonded to 3 O, and to N of the species", "r²SCAN": -0.51, "HSE06": -0.45, "PBEsol": -0.38}, {"member": "bare anatase TiO₂(101)", "note": "2p3/2 of surface Ti bonded to 5 O, and to N of the species", "r²SCAN": -0.07, "HSE06": -0.1, "PBEsol": -0.06}, {"member": "bare monoclinic ZrO₂(-111)", "note": "3d5/2 of surface Zr bonded to 6 O, and to N of the species; its sort is unchecked against measurements", "r²SCAN": 0.11, "HSE06": 0.12, "PBEsol": 0.08}, {"member": "bare monoclinic HfO₂(-111)", "note": "4f7/2 of surface Hf bonded to 6 O, and to N of the species; its sort is unchecked against measurements", "r²SCAN": 0.17, "HSE06": 0.2, "PBEsol": 0.16}], "agreement": {"margin": 0.1, "all methods": {"on_each_member's_sign": {"agree": 3, "disagree": 0, "too_close_to_tell": 2}, "on_each_pair's_order": {"agree": 9, "disagree": 0, "too_close_to_tell": 1}}, "HSE06 against r²SCAN": {"on_each_member's_sign": {"agree": 4, "disagree": 0, "too_close_to_tell": 1}, "on_each_pair's_order": {"agree": 9, "disagree": 0, "too_close_to_tell": 1}, "mean_difference": 0.024, "mean_absolute_difference_as_percent_of_the_mean_size": 14.6, "mean_absolute_difference_in_changes_between_members_as_percent_of_their_mean_size": 11.0}, "PBEsol against r²SCAN": {"on_each_member's_sign": {"agree": 3, "disagree": 0, "too_close_to_tell": 2}, "on_each_pair's_order": {"agree": 9, "disagree": 0, "too_close_to_tell": 1}, "mean_difference": 0.02, "mean_absolute_difference_as_percent_of_the_mean_size": 14.6, "mean_absolute_difference_in_changes_between_members_as_percent_of_their_mean_size": 17.0}}}]}